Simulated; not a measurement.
{"material": "Cd₀.₉₃₇₅Mg₀.₀₆₂₅S₀.₅₆₂₅Te₀.₄₃₇₅/InAs on InAs(110)", "family": "junctions between semiconductors of different families", "design": {"substrate": "InAs", "face": "110", "first": "Cd0.9375Mg0.0625S0.5625Te0.4375", "second": "InAs"}, "junction": "Cd₀.₉₃₇₅Mg₀.₀₆₂₅S₀.₅₆₂₅Te₀.₄₃₇₅/InAs on InAs(110)", "substrate": "InAs", "face": "110", "method": "VASP. Each layer is strained to the substrate's lattice and relaxed in r²SCAN+rVV10. Its band edges are HSE06's, plus the shift that spin–orbit coupling gives the valence edge in r²SCAN. A superlattice of the two, relaxed in r²SCAN, lines them up. An alloy's conduction edge is the centre of its lowest unfolded valley. Its valence edge comes from the centre of its cell's three top levels, split again by the standard three-band formula, with its parents' calculated splitting under this strain and the cell's own strength of spin–orbit coupling.", "check_against_measurements": {"summary": "Against 14 measured junctions between families, the barrier for holes missed by 0.38 eV on average and by up to 0.75. Ten have germanium or its tin alloy as one side, six of them from one laboratory, and all ten steps came out too large in size. Only two join a III–V to a II–VI, and both came out about 0.2 eV too small. The other two, with silicon and copper chloride, came out 0.6 eV too small, and silicon-rich layers were left out of these rules after that was seen. Ten were measured on (001), where the offset depends on the interface's make-up, and all were calculated on (110). Barriers for electrons missed by 0.34 on average, their changes were no better than predicting none, and the gaps weren't scored.", "properties": {"barrier for holes": {"bar": "missed, with values 0.38 eV off on average against a bar of 0.34, though its error in a change is 0.17 where predicting no change has 0.49", "least_change_taken_as_resolved": "0.65 eV"}}, "failed": {"barrier for electrons": "an error in a change of 0.34 eV, against a bar of 0.17 and 0.33 for predicting no change"}}, "limits": "The atoms are at rest and the interfaces abrupt. Each layer is taken as coherent and uniform, whether or not it could be grown so. This method's gaps are mostly too small, by up to about 0.3 eV in cubic III–V compounds, 0.5 in cubic II–VI ones and 0.9 in ZnO, so it can close a narrow gap that is really open. Real interfaces between families mix and dope each other, which is left out. Against the centre of the top levels in cells of 256 atoms, in r²SCAN without spin–orbit coupling, an alloy's valence edge was mostly within 0.04 eV, but up to 0.12 too low in alloys of very unlike anions, whose highest, partly localised level lay up to 0.18 above it. The small cell also mixes the valleys, so the conduction edge can lie 0.3 eV above the cell's lowest level, and is then uncertain by about 0.1.", "definition": "A barrier is the step in energy that a carrier meets in passing from the first layer into the second, as the mean of the superlattice's two interfaces. For electrons it is the second layer's conduction edge less the first's, and for holes the first layer's valence edge less the second's.", "barriers_eV": {"HSE06": {"electrons": -0.564, "holes": -0.589}, "HSE06 with spin–orbit coupling": {"electrons": -0.564, "holes": -0.544}}, "alignment_as_calculated": "of type I, with both carriers in the second layer, though its smaller barrier is near enough to zero for the method's error to change the type", "first_layer": {"material": "Cd0.9375Mg0.0625S0.5625Te0.4375", "cell": "one special quasirandom structure of 32 atoms", "unstrained_a_by_Vegards_law_A": 6.144, "mean_strain_in_plane_percent": -0.94, "strain_along_growth_axis_percent": 0.73, "mean_tensile_stress_in_plane_GPa": -0.6, "mean_bond_lengths_A": {"Cd–S": 2.56, "Cd–Te": 2.794, "Mg–S": 2.431, "Mg–Te": 2.774}, "band_gap_eV": {"HSE06": 1.56, "HSE06 with spin–orbit coupling": 1.407}, "HSE06_valleys_above_conduction_edge_eV": {"Γ": [0.0], "L": [1.6, 1.57, 1.5, 1.51], "X": [1.98, 1.99, 1.84], "Δ": [2.08, 2.09, 1.98]}, "splitting_of_top_two_valence_bands_from_its_parents_under_this_strain_eV": 0.053, "small_cells_own_highest_level_above_the_valence_edge_eV": 0.092, "structure_before_relaxing": {"cell_A": [[8.607, 0.0, 0.0], [0.0, 12.172, 0.0], [0.0, 0.0, 8.739]], "symbols": ["Cd", "S", "Cd", "S", "Cd", "S", "Cd", "S", "Cd", "S", "Cd", "S", "Mg", "Te", "Cd", "S", "Cd", "S", "Cd", "S", "Cd", "Te", "Cd", "Te", "Cd", "Te", "Cd", "Te", "Cd", "Te", "Cd", "Te"], "positions_A": [[0.0, 0.0, 1.092], [0.0, 1.522, 3.277], [2.152, 3.043, 3.277], [2.152, 4.564, 1.092], [0.0, 0.0, 5.462], [0.0, 1.522, 7.646], [2.152, 3.043, 7.646], [2.152, 4.564, 5.462], [0.0, 6.086, 1.092], [0.0, 7.608, 3.277], [2.152, 9.129, 3.277], [2.152, 10.65, 1.092], [0.0, 6.086, 5.462], [0.0, 7.608, 7.646], [2.152, 9.129, 7.646], [2.152, 10.65, 5.462], [4.303, 0.0, 1.092], [4.303, 1.522, 3.277], [6.455, 3.043, 3.277], [6.455, 4.564, 1.092], [4.303, 0.0, 5.462], [4.303, 1.522, 7.646], [6.455, 3.043, 7.646], [6.455, 4.564, 5.462], [4.303, 6.086, 1.092], [4.303, 7.608, 3.277], [6.455, 9.129, 3.277], [6.455, 10.65, 1.092], [4.303, 6.086, 5.462], [4.303, 7.608, 7.646], [6.455, 9.129, 7.646], [6.455, 10.65, 5.462]]}, "structure_after_relaxing": {"cell_A": [[8.607, 0.0, 0.0], [0.0, 12.172, 0.0], [0.0, 0.0, 8.752]], "symbols": ["Cd", "S", "Cd", "S", "Cd", "S", "Cd", "S", "Cd", "S", "Cd", "S", "Mg", "Te", "Cd", "S", "Cd", "S", "Cd", "S", "Cd", "Te", "Cd", "Te", "Cd", "Te", "Cd", "Te", "Cd", "Te", "Cd", "Te"], "positions_A": [[0.153, 0.21, 1.09], [0.073, 1.557, 3.262], [2.133, 3.057, 3.271], [2.091, 4.47, 1.147], [0.133, 0.246, 5.473], [0.093, 1.566, 7.678], [2.002, 3.25, 7.655], [2.046, 4.483, 5.405], [0.008, 5.964, 1.242], [0.131, 7.512, 3.284], [2.0, 9.29, 3.278], [2.074, 10.718, 1.149], [0.228, 6.091, 5.254], [0.085, 7.497, 7.641], [2.105, 9.45, 7.669], [2.075, 10.736, 5.423], [4.132, 0.014, 1.255], [4.218, 1.58, 3.258], [6.456, 2.834, 3.175], [6.521, 4.446, 1.167], [4.136, 0.06, 5.303], [4.235, 1.568, 7.676], [6.623, 3.028, 7.795], [6.563, 4.505, 5.418], [4.31, 5.75, 1.111], [4.221, 7.561, 3.246], [6.645, 8.924, 3.302], [6.509, 10.726, 1.165], [4.152, 5.902, 5.474], [4.184, 7.546, 7.712], [6.451, 9.12, 7.652], [6.498, 10.749, 5.408]]}}, "second_layer": {"material": "InAs", "cell": "four atoms", "unstrained_a_by_Vegards_law_A": 6.086, "mean_strain_in_plane_percent": 0.0, "strain_along_growth_axis_percent": -0.0, "mean_tensile_stress_in_plane_GPa": -0.0, "mean_bond_lengths_A": {"In–As": 2.635}, "band_gap_eV": {"HSE06": 0.407, "HSE06 with spin–orbit coupling": 0.3}, "HSE06_valleys_above_conduction_edge_eV": {"Γ": [-0.0], "L": [1.19, 1.19, 1.19, 1.19], "X": [1.74, 1.74, 1.74], "Δ": [1.8, 1.8, 1.8]}, "r2SCAN_splitting_of_top_two_valence_bands_eV": 0.0, "structure_before_relaxing": {"cell_A": [[4.303, 0.0, 0.0], [0.0, 6.086, 0.0], [0.0, 0.0, 4.303]], "symbols": ["In", "As", "In", "As"], "positions_A": [[0.0, 0.0, 1.076], [0.0, 1.522, 3.228], [2.152, 3.043, 3.228], [2.152, 4.564, 1.076]]}, "structure_after_relaxing": {"cell_A": [[4.303, 0.0, 0.0], [0.0, 6.086, 0.0], [0.0, 0.0, 4.303]], "symbols": ["In", "As", "In", "As"], "positions_A": [[0.0, 0.0, 1.076], [0.0, 1.522, 3.228], [2.152, 3.043, 3.228], [2.152, 4.564, 1.076]]}}, "superlattice_before_relaxing": {"cell_A": [[8.607, 0.0, 0.0], [0.0, 12.172, 0.0], [0.0, 0.0, 34.718]], "symbols": ["Cd", "S", "Cd", "S", "Cd", "S", "Cd", "S", "Cd", "S", "Cd", "S", "Mg", "Te", "Cd", "S", "Cd", "S", "Cd", "S", "Cd", "Te", "Cd", "Te", "Cd", "Te", "Cd", "Te", "Cd", "Te", "Cd", "Te", "Cd", "S", "Cd", "S", "Cd", "S", "Cd", "S", "Cd", "S", "Cd", "S", "Mg", "Te", "Cd", "S", "Cd", "S", "Cd", "S", "Cd", "Te", "Cd", "Te", "Cd", "Te", "Cd", "Te", "Cd", "Te", "Cd", "Te", "In", "As", "In", "As", "In", "As", "In", "As", "In", "As", "In", "As", "In", "As", "In", "As", "In", "As", "In", "As", "In", "As", "In", "As", "In", "As", "In", "As", "In", "As", "In", "As", "In", "As", "In", "As", "In", "As", "In", "As", "In", "As", "In", "As", "In", "As", "In", "As", "In", "As", "In", "As", "In", "As", "In", "As", "In", "As", "In", "As", "In", "As", "In", "As"], "positions_A": [[0.153, 0.21, 1.09], [0.073, 1.557, 3.262], [2.133, 3.057, 3.271], [2.091, 4.47, 1.147], [0.133, 0.246, 5.473], [0.093, 1.566, 7.678], [2.002, 3.25, 7.655], [2.046, 4.483, 5.405], [0.008, 5.964, 1.242], [0.131, 7.512, 3.284], [2.0, 9.29, 3.278], [2.074, 10.718, 1.149], [0.228, 6.091, 5.254], [0.085, 7.497, 7.641], [2.105, 9.45, 7.669], [2.075, 10.736, 5.423], [4.132, 0.014, 1.255], [4.218, 1.58, 3.258], [6.456, 2.834, 3.175], [6.521, 4.446, 1.167], [4.136, 0.06, 5.303], [4.235, 1.568, 7.676], [6.623, 3.028, 7.795], [6.563, 4.505, 5.418], [4.31, 5.75, 1.111], [4.221, 7.561, 3.246], [6.645, 8.924, 3.302], [6.509, 10.726, 1.165], [4.152, 5.902, 5.474], [4.184, 7.546, 7.712], [6.451, 9.12, 7.652], [6.498, 10.749, 5.408], [0.153, 0.21, 9.842], [0.073, 1.557, 12.014], [2.133, 3.057, 12.024], [2.091, 4.47, 9.899], [0.133, 0.246, 14.225], [0.093, 1.566, 16.431], [2.002, 3.25, 16.407], [2.046, 4.483, 14.157], [0.008, 5.964, 9.995], [0.131, 7.512, 12.037], [2.0, 9.29, 12.03], [2.074, 10.718, 9.901], [0.228, 6.091, 14.006], [0.085, 7.497, 16.393], [2.105, 9.45, 16.421], [2.075, 10.736, 14.175], [4.132, 0.014, 10.007], [4.218, 1.58, 12.01], [6.456, 2.834, 11.927], [6.521, 4.446, 9.919], [4.136, 0.06, 14.056], [4.235, 1.568, 16.428], [6.623, 3.028, 16.547], [6.563, 4.505, 14.17], [4.31, 5.75, 9.863], [4.221, 7.561, 11.999], [6.645, 8.924, 12.054], [6.509, 10.726, 9.917], [4.152, 5.902, 14.226], [4.184, 7.546, 16.464], [6.451, 9.12, 16.404], [6.498, 10.749, 14.161], [8.607, 0.0, 18.58], [8.607, 1.522, 20.732], [2.152, 3.043, 20.732], [2.152, 4.564, 18.58], [8.607, 0.0, 22.884], [8.607, 1.522, 25.036], [2.152, 3.043, 25.036], [2.152, 4.564, 22.884], [8.607, 0.0, 27.187], [8.607, 1.522, 29.339], [2.152, 3.043, 29.339], [2.152, 4.564, 27.187], [8.607, 0.0, 31.491], [8.607, 1.522, 33.642], [2.152, 3.043, 33.642], [2.152, 4.564, 31.491], [8.607, 6.086, 18.58], [8.607, 7.608, 20.732], [2.152, 9.129, 20.732], [2.152, 10.65, 18.58], [8.607, 6.086, 22.884], [8.607, 7.608, 25.036], [2.152, 9.129, 25.036], [2.152, 10.65, 22.884], [8.607, 6.086, 27.187], [8.607, 7.608, 29.339], [2.152, 9.129, 29.339], [2.152, 10.65, 27.187], [8.607, 6.086, 31.491], [8.607, 7.608, 33.642], [2.152, 9.129, 33.642], [2.152, 10.65, 31.491], [4.303, 0.0, 18.58], [4.303, 1.522, 20.732], [6.455, 3.043, 20.732], [6.455, 4.564, 18.58], [4.303, 0.0, 22.884], [4.303, 1.522, 25.036], [6.455, 3.043, 25.036], [6.455, 4.564, 22.884], [4.303, 0.0, 27.187], [4.303, 1.522, 29.339], [6.455, 3.043, 29.339], [6.455, 4.564, 27.187], [4.303, 0.0, 31.491], [4.303, 1.522, 33.642], [6.455, 3.043, 33.642], [6.455, 4.564, 31.491], [4.303, 6.086, 18.58], [4.303, 7.608, 20.732], [6.455, 9.129, 20.732], [6.455, 10.65, 18.58], [4.303, 6.086, 22.884], [4.303, 7.608, 25.036], [6.455, 9.129, 25.036], [6.455, 10.65, 22.884], [4.303, 6.086, 27.187], [4.303, 7.608, 29.339], [6.455, 9.129, 29.339], [6.455, 10.65, 27.187], [4.303, 6.086, 31.491], [4.303, 7.608, 33.642], [6.455, 9.129, 33.642], [6.455, 10.65, 31.491]]}, "superlattice_after_relaxing": {"cell_A": [[8.607, 0.0, 0.0], [0.0, 12.172, 0.0], [0.0, 0.0, 34.718]], "symbols": ["Cd", "S", "Cd", "S", "Cd", "S", "Cd", "S", "Cd", "S", "Cd", "S", "Mg", "Te", "Cd", "S", "Cd", "S", "Cd", "S", "Cd", "Te", "Cd", "Te", "Cd", "Te", "Cd", "Te", "Cd", "Te", "Cd", "Te", "Cd", "S", "Cd", "S", "Cd", "S", "Cd", "S", "Cd", "S", "Cd", "S", "Mg", "Te", "Cd", "S", "Cd", "S", "Cd", "S", "Cd", "Te", "Cd", "Te", "Cd", "Te", "Cd", "Te", "Cd", "Te", "Cd", "Te", "In", "As", "In", "As", "In", "As", "In", "As", "In", "As", "In", "As", "In", "As", "In", "As", "In", "As", "In", "As", "In", "As", "In", "As", "In", "As", "In", "As", "In", "As", "In", "As", "In", "As", "In", "As", "In", "As", "In", "As", "In", "As", "In", "As", "In", "As", "In", "As", "In", "As", "In", "As", "In", "As", "In", "As", "In", "As", "In", "As", "In", "As", "In", "As"], "positions_A": [[0.157, 0.082, 1.102], [0.079, 1.479, 3.247], [2.14, 2.992, 3.198], [2.13, 4.446, 1.066], [0.134, 0.173, 5.454], [0.088, 1.484, 7.656], [2.007, 3.158, 7.608], [2.04, 4.388, 5.352], [0.007, 5.967, 1.073], [0.14, 7.401, 3.236], [2.005, 9.187, 3.28], [2.113, 10.58, 1.118], [0.22, 5.985, 5.201], [0.082, 7.408, 7.574], [2.108, 9.352, 7.608], [2.078, 10.665, 5.384], [4.123, 0.017, 1.093], [4.215, 1.495, 3.182], [6.453, 2.755, 3.083], [6.486, 4.422, 1.086], [4.143, -0.015, 5.234], [4.241, 1.481, 7.614], [6.621, 2.952, 7.728], [6.559, 4.409, 5.339], [4.314, 5.843, 0.916], [4.213, 7.456, 3.21], [6.643, 8.791, 3.285], [6.472, 10.62, 1.15], [4.148, 5.801, 5.434], [4.192, 7.458, 7.663], [6.454, 9.043, 7.604], [6.504, 10.665, 5.351], [0.148, 0.111, 9.81], [0.074, 1.482, 11.966], [2.135, 2.984, 11.972], [2.098, 4.395, 9.845], [0.122, 0.165, 14.173], [0.061, 1.437, 16.435], [1.983, 3.171, 16.421], [2.04, 4.376, 14.132], [0.009, 5.883, 9.935], [0.129, 7.406, 11.996], [2.001, 9.178, 11.936], [2.081, 10.628, 9.828], [0.221, 5.98, 13.963], [0.054, 7.509, 16.291], [2.114, 9.439, 16.296], [2.071, 10.673, 14.034], [4.14, -0.072, 9.945], [4.221, 1.504, 11.943], [6.458, 2.758, 11.848], [6.519, 4.372, 9.849], [4.151, -0.042, 13.967], [4.255, 1.495, 16.338], [6.632, 3.0, 16.548], [6.576, 4.391, 14.111], [4.313, 5.685, 9.832], [4.222, 7.449, 12.006], [6.643, 8.822, 12.045], [6.508, 10.618, 9.894], [4.162, 5.767, 14.237], [4.231, 7.563, 16.388], [6.468, 9.226, 16.543], [6.504, 10.655, 14.146], [8.626, 0.086, 18.641], [8.597, 1.624, 20.773], [2.145, 3.123, 20.783], [2.124, 4.583, 18.612], [8.608, 0.075, 22.912], [8.61, 1.611, 25.062], [2.149, 3.139, 25.078], [2.154, 4.661, 22.927], [8.61, 0.1, 27.222], [8.604, 1.589, 29.395], [2.149, 3.109, 29.389], [2.148, 4.642, 27.242], [8.612, 0.081, 31.565], [8.627, 1.598, 33.707], [2.15, 3.095, 33.6], [2.156, 4.672, 31.508], [8.612, 6.091, 18.76], [8.596, 7.719, 20.804], [2.145, 9.222, 20.728], [2.133, 10.728, 18.566], [8.608, 6.179, 22.947], [8.61, 7.696, 25.1], [2.149, 9.225, 25.088], [2.154, 10.724, 22.913], [8.608, 6.17, 27.249], [8.603, 7.703, 29.392], [2.148, 9.227, 29.412], [2.148, 10.743, 27.249], [8.613, 6.182, 31.543], [8.614, 7.601, 33.746], [2.145, 9.124, 33.698], [2.157, 10.724, 31.598], [4.287, 0.01, 18.747], [4.307, 1.626, 20.812], [6.456, 3.155, 20.803], [6.473, 4.591, 18.617], [4.297, 0.087, 22.95], [4.299, 1.616, 25.095], [6.456, 3.131, 25.098], [6.449, 4.667, 22.957], [4.3, 0.091, 27.243], [4.305, 1.595, 29.404], [6.457, 3.122, 29.416], [6.457, 4.644, 27.258], [4.299, 0.101, 31.579], [4.286, 1.597, 33.736], [6.462, 3.063, 33.642], [6.448, 4.668, 31.555], [4.29, 6.041, 18.752], [4.309, 7.711, 20.777], [6.457, 9.255, 20.771], [6.475, 10.76, 18.628], [4.299, 6.194, 22.934], [4.299, 7.701, 25.088], [6.456, 9.211, 25.084], [6.449, 10.738, 22.944], [4.3, 6.161, 27.223], [4.306, 7.714, 29.345], [6.458, 9.235, 29.355], [6.458, 10.754, 27.214], [4.295, 6.203, 31.488], [4.288, 7.599, 33.692], [6.452, 9.06, 33.531], [6.45, 10.737, 31.516]]}, "run_times": ["r²SCAN+rVV10 relaxation of a strained layer in VASP, 2 runs (4 to 32 atoms): 54 to 5,309 s each on 16 vCPUs (AMD EPYC, Intel Xeon).", "r²SCAN and HSE06 levels of a strained layer in VASP, 2 runs (4 to 32 atoms): 94 to 2,228 s each on 16 vCPUs (AMD EPYC).", "r²SCAN levels of a strained layer, without and with spin–orbit coupling, in VASP, 2 runs (4 to 32 atoms): 46 to 1,520 s each on 16 vCPUs (AMD EPYC, Intel Xeon).", "r²SCAN relaxation of the superlattice in VASP (128 atoms): 5,842 s on 60 vCPUs (Intel Xeon)."]}